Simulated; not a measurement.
{"material": "YPt₂ on SiGe(001)", "family": "metallic compounds on silicon and germanium", "design": {"semiconductor": "SiGe", "face": "(001)", "contact": "YPt2"}, "name": "YPt₂ on SiGe(001)", "semiconductor": "SiGe", "semiconductor_face": "(001)", "contact": "YPt2", "contact_structure": "relaxed from COD 2310882", "contact_space_group": "Fd-3m", "spin": "none, so any magnetic order is left out", "terminating_element": null, "segregated_element": null, "method": "Periodic cells of alternating semiconductor and contact, each with two interfaces and its own orientation of the contact, which takes the strain. The learned potential PET-MAD chose each cell's endings and arrangement. Our DFT code then relaxed all but the semiconductor's middle in r²SCAN (PAW, 480 eV). A barrier joins r²SCAN's Fermi level to the bulk's HSE06 band edges through the electrostatic potential in that middle, with spin–orbit coupling in the valence edge. It and the interface energy are means of the cell's two interfaces. The interface energy is against the bulk semiconductor and the strained contact, whose strain energy is the learned potential's, at the chemical potentials given, which are in the middle of any range that is left free, and against the pure element for any added atoms. That with no reservoir has each cell at the potentials that favour it least, of those that the two crystals allow. A relaxation has settled once its forces are under 0.12 eV/Å and the next step promises under 0.03 eV, or once they are under 0.35 eV/Å and two steps have gained under 0.03 eV.", "check_against_measurements": {"summary": "This method failed its comparison with measurements on such contacts. Against published barriers of 12 compound contacts on Si and Ge, half of them sputtered nitrides and most with one reading, it was 0.30 eV off (root mean square). The difference between two contacts was 0.36 eV off, which is worse than the 0.26 eV of predicting none, and had the right sign in only 7 of 18 pairs that differ by 0.2 eV or more. Three of the nitrides, including the worst miss, had an amorphous layer at the interface, which the calculation lacks, but it fails without them too. SiGe and interface energies are unchecked. So these values are this method's, and aren't known to be a real contact's.", "properties": {}}, "notes": ["every interface is clean and at 0 K; the search lets the outer 3 to 4 Å of each crystal mix, which for a reactive metal can take up most or all of the contact, as that may be only 11 Å thick", "the search is short and can miss the lowest arrangement, and the barriers have no image lowering or band bending", "the k-mesh is shifted to leave out the zone's centre, so states at a band's very edge aren't sampled; a negative barrier means that the Fermi level lies in the band, and its size is rough", "VASP supplied the band edges' small steps from the k-mesh to the true extrema, and the spin–orbit shift", "SiGe is an ordered crystal, which stands for the alloy with equal parts"], "caution": "Some of these results are doubtful; see the notes after them.", "electron_barrier_eV": 0.64, "hole_barrier_eV": 0.39, "hse06_band_gap_eV": 1.03, "interface_energy_J_per_m2": -0.02, "interface_energy_with_no_reservoir_J_per_m2": 0.26, "values_are": "means over the cells", "cells_without_a_result": 0, "barrier_standard_error_eV": 0.1, "barrier_standard_error_is": "from the 0.14 eV by which such a contact's cells usually scatter", "chemical_potentials_against_the_elements_eV": {"Si": 0.01, "Ge": 0.01, "Y": -1.79, "Pt": -0.89}, "cells": [{"contact_face": "(100)", "contact_strains_percent": [2.5, 2.5], "area_angstrom2": 61.5, "formula": "Ge36Pt34Si41Y15", "electron_barrier_eV": 0.61, "hole_barrier_eV": 0.43, "interface_energy_J_per_m2": -0.11, "rough_electron_barriers_at_the_semiconductors_upper_and_lower_faces_from_the_field_in_its_middle_eV": [0.46, 0.76], "k_mesh": [4, 4, 1], "largest_force_eV_per_angstrom": 0.116, "relaxation_settled": true, "thickest_mixed_layer_angstrom": 3.7, "contact_atoms": 49, "contact_atoms_over_3.6_angstrom_from_the_semiconductors": 22, "structure_from_the_learned_potential": {"lattice_angstrom": [[7.841, 0.0, 0.0], [0.0, 7.841, 0.0], [1.337, -0.051, 41.213]], "species": ["Y", "Y", "Pt", "Pt", "Pt", "Pt", "Y", "Si", "Si", "Pt", "Y", "Pt", "Si", "Pt", "Pt", "Si", "Pt", "Pt", "Ge", "Ge", "Ge", "Ge", "Si", "Si", "Si", "Si", "Ge", "Ge", "Ge", "Ge", "Si", "Si", "Si", "Si", "Ge", "Ge", "Ge", "Ge", "Si", "Si", "Si", "Si", "Ge", "Ge", "Ge", "Ge", "Si", "Si", "Si", "Si", "Ge", "Ge", "Ge", "Ge", "Si", "Si", "Si", "Si", "Ge", "Ge", "Ge", "Ge", "Si", "Si", "Si", "Si", "Ge", "Ge", "Ge", "Ge", "Si", "Si", "Si", "Si", "Ge", "Ge", "Ge", "Ge", "Si", "Si", "Si", "Si", "Ge", "Ge", "Ge", "Ge", "Y", "Si", "Y", "Pt", "Pt", "Pt", "Si", "Si", "Pt", "Si", "Y", "Si", "Pt", "Pt", "Pt", "Pt", "Y", "Y", "Pt", "Pt", "Pt", "Pt", "Y", "Y", "Pt", "Pt", "Pt", "Pt", "Y", "Y", "Pt", "Pt", "Pt", "Pt", "Y", "Y", "Pt", "Pt", "Pt", "Pt"], "cartesian_positions_angstrom": [[4.625, 0.823, -16.265], [0.417, 4.532, -16.132], [1.602, 1.718, -15.341], [5.586, 5.613, -15.109], [7.504, 7.524, -15.154], [3.519, 3.778, -15.068], [2.605, 6.555, -14.248], [3.372, 1.706, -13.686], [1.483, 3.528, -13.593], [5.173, 0.167, -13.551], [6.081, 3.063, -13.475], [0.007, 5.326, -13.279], [7.466, 7.661, -12.745], [1.238, 1.442, -12.404], [3.46, 3.552, -12.126], [3.863, 7.773, -11.566], [5.861, 6.347, -11.427], [1.825, 6.602, -11.432], [7.841, 4.899, -10.632], [0.1, 2.352, -10.402], [3.813, 5.24, -10.4], [3.923, 1.958, -10.304], [5.914, 5.826, -9.102], [1.844, 5.859, -9.075], [5.96, 1.961, -9.064], [1.97, 2.014, -8.932], [5.906, 7.808, -7.696], [5.889, 3.896, -7.646], [1.931, 7.826, -7.65], [1.96, 3.96, -7.57], [3.939, 3.935, -6.234], [3.927, -0.012, -6.279], [-0.013, 3.931, -6.228], [-0.012, -0.01, -6.247], [3.921, 5.881, -4.852], [3.921, 1.96, -4.852], [0.0, 5.881, -4.852], [0.0, 1.96, -4.852], [5.881, 1.96, -3.465], [5.881, 5.881, -3.465], [1.96, 1.96, -3.465], [1.96, 5.881, -3.465], [5.881, 3.921, -2.079], [5.881, 0.0, -2.079], [1.96, 3.921, -2.079], [1.96, 0.0, -2.079], [0.0, 0.0, -0.693], [0.0, 3.921, -0.693], [3.921, 0.0, -0.693], [3.921, 3.921, -0.693], [0.0, 1.96, 0.693], [0.0, 5.881, 0.693], [3.921, 1.96, 0.693], [3.921, 5.881, 0.693], [1.96, 5.881, 2.079], [1.96, 1.96, 2.079], [5.881, 5.881, 2.079], [5.881, 1.96, 2.079], [1.96, 0.0, 3.465], [1.96, 3.921, 3.465], [5.881, 0.0, 3.465], [5.881, 3.921, 3.465], [3.921, 3.921, 4.852], [3.921, 0.0, 4.852], [7.841, 3.921, 4.852], [7.841, 0.0, 4.852], [3.88, 5.871, 6.248], [3.92, 1.96, 6.244], [7.866, 5.871, 6.25], [7.866, 1.975, 6.233], [5.869, 5.844, 7.564], [5.901, 1.985, 7.595], [1.965, 1.973, 7.662], [1.951, 5.864, 7.727], [5.908, 7.818, 8.869], [5.811, 3.931, 9.004], [1.931, 0.032, 9.089], [1.931, 3.883, 9.143], [4.019, 0.159, 10.31], [7.744, 7.712, 10.422], [7.708, 3.867, 10.488], [3.93, 4.11, 10.58], [7.077, 1.76, 11.742], [4.492, 6.222, 11.762], [4.643, 1.998, 11.794], [7.8, 5.816, 11.962], [1.934, 2.562, 12.404], [2.234, 5.445, 12.631], [5.816, 4.334, 13.63], [3.452, 6.859, 14.051], [7.581, 1.306, 14.139], [4.3, 1.788, 14.384], [5.706, 7.63, 14.497], [2.116, 0.856, 14.861], [2.729, 4.269, 14.704], [0.692, 3.273, 15.116], [0.379, 6.389, 15.487], [4.492, 3.495, 16.112], [5.292, 5.976, 16.22], [6.919, 3.814, 16.649], [0.759, 1.513, 16.806], [2.968, 7.386, 16.731], [5.686, 0.93, 17.284], [2.042, 4.388, 17.705], [0.994, -0.597, 18.552], [4.764, 3.607, 18.442], [2.753, 1.492, 18.678], [6.689, 5.576, 18.689], [4.02, 6.578, 19.431], [-0.111, 2.557, 19.527], [4.926, 1.601, 20.276], [0.878, 5.42, 20.504], [6.956, -0.286, 20.477], [2.926, 3.528, 20.439], [5.829, 4.561, 21.38], [1.944, 0.583, 21.355], [4.837, -0.288, 22.23], [1.011, 3.52, 22.369], [6.749, 1.743, 22.252], [2.983, 5.489, 22.266], [-0.029, 6.492, 23.211], [3.868, 2.646, 23.228], [0.907, 1.452, 24.07], [4.989, 5.611, 24.144], [2.907, -0.444, 24.148], [6.847, 3.567, 24.241]]}, "structure_relaxed_in_r2scan": {"lattice_angstrom": [[7.841, 0.0, 0.0], [0.0, 7.841, 0.0], [1.336, -0.048, 41.193]], "species": ["Y", "Y", "Pt", "Pt", "Pt", "Pt", "Y", "Si", "Si", "Pt", "Y", "Pt", "Si", "Pt", "Pt", "Si", "Pt", "Pt", "Ge", "Ge", "Ge", "Ge", "Si", "Si", "Si", "Si", "Ge", "Ge", "Ge", "Ge", "Si", "Si", "Si", "Si", "Ge", "Ge", "Ge", "Ge", "Si", "Si", "Si", "Si", "Ge", "Ge", "Ge", "Ge", "Si", "Si", "Si", "Si", "Ge", "Ge", "Ge", "Ge", "Si", "Si", "Si", "Si", "Ge", "Ge", "Ge", "Ge", "Si", "Si", "Si", "Si", "Ge", "Ge", "Ge", "Ge", "Si", "Si", "Si", "Si", "Ge", "Ge", "Ge", "Ge", "Si", "Si", "Si", "Si", "Ge", "Ge", "Ge", "Ge", "Y", "Si", "Y", "Pt", "Pt", "Pt", "Si", "Si", "Pt", "Si", "Y", "Si", "Pt", "Pt", "Pt", "Pt", "Y", "Y", "Pt", "Pt", "Pt", "Pt", "Y", "Y", "Pt", "Pt", "Pt", "Pt", "Y", "Y", "Pt", "Pt", "Pt", "Pt", "Y", "Y", "Pt", "Pt", "Pt", "Pt"], "cartesian_positions_angstrom": [[4.716, 0.836, -16.238], [0.39, 4.548, -16.128], [1.555, 1.722, -15.29], [5.621, 5.581, -15.142], [7.508, 7.532, -15.179], [3.569, 3.73, -15.065], [2.632, 6.544, -14.248], [3.382, 1.687, -13.692], [1.51, 3.536, -13.593], [5.192, 0.16, -13.52], [6.11, 3.033, -13.294], [-0.002, 5.313, -13.335], [7.516, 7.649, -12.763], [1.243, 1.463, -12.382], [3.492, 3.536, -12.109], [3.893, 7.746, -11.535], [5.88, 6.295, -11.478], [1.841, 6.604, -11.445], [7.826, 4.913, -10.645], [0.104, 2.375, -10.396], [3.808, 5.233, -10.401], [3.909, 1.929, -10.296], [5.904, 5.856, -9.123], [1.818, 5.863, -9.086], [5.954, 1.97, -9.063], [1.957, 1.998, -8.912], [5.893, 7.821, -7.698], [5.886, 3.914, -7.663], [1.919, 7.813, -7.638], [1.95, 3.959, -7.579], [3.935, 3.939, -6.243], [3.92, -0.011, -6.276], [-0.021, 3.93, -6.23], [-0.024, -0.012, -6.242], [3.921, 5.881, -4.852], [3.921, 1.96, -4.852], [0.0, 5.881, -4.852], [0.0, 1.96, -4.852], [5.881, 1.96, -3.465], [5.881, 5.881, -3.465], [1.96, 1.96, -3.465], [1.96, 5.881, -3.465], [5.881, 3.921, -2.079], [5.881, 0.0, -2.079], [1.96, 3.921, -2.079], [1.96, 0.0, -2.079], [0.0, 0.0, -0.693], [0.0, 3.921, -0.693], [3.921, 0.0, -0.693], [3.921, 3.921, -0.693], [0.0, 1.96, 0.693], [0.0, 5.881, 0.693], [3.921, 1.96, 0.693], [3.921, 5.881, 0.693], [1.96, 5.881, 2.079], [1.96, 1.96, 2.079], [5.881, 5.881, 2.079], [5.881, 1.96, 2.079], [1.96, 0.0, 3.465], [1.96, 3.921, 3.465], [5.881, 0.0, 3.465], [5.881, 3.921, 3.465], [3.921, 3.921, 4.852], [3.921, 0.0, 4.852], [7.841, 3.921, 4.852], [7.841, 0.0, 4.852], [3.878, 5.87, 6.252], [3.91, 1.962, 6.247], [7.858, 5.873, 6.256], [7.862, 1.98, 6.238], [5.862, 5.852, 7.576], [5.894, 2.005, 7.593], [1.957, 1.971, 7.673], [1.945, 5.867, 7.727], [5.923, 7.842, 8.868], [5.79, 3.943, 9.032], [1.935, 0.032, 9.106], [1.914, 3.879, 9.156], [4.037, 0.159, 10.304], [7.743, 7.718, 10.434], [7.692, 3.915, 10.504], [3.897, 4.124, 10.619], [7.084, 1.788, 11.772], [4.53, 6.234, 11.768], [4.656, 1.982, 11.812], [7.772, 5.852, 12.012], [1.968, 2.527, 12.42], [2.251, 5.375, 12.581], [5.718, 4.357, 13.636], [3.414, 6.854, 13.999], [7.528, 1.332, 14.178], [4.326, 1.726, 14.433], [5.694, 7.515, 14.526], [2.085, 0.836, 14.808], [2.758, 4.236, 14.728], [0.707, 3.272, 15.133], [0.393, 6.371, 15.459], [4.484, 3.45, 16.138], [5.226, 5.917, 16.333], [6.912, 3.771, 16.631], [0.774, 1.519, 16.79], [3.028, 7.478, 16.681], [5.745, 0.896, 17.308], [2.054, 4.449, 17.701], [0.997, -0.585, 18.489], [4.756, 3.586, 18.438], [2.748, 1.492, 18.666], [6.717, 5.537, 18.695], [4.034, 6.597, 19.441], [-0.08, 2.599, 19.516], [4.931, 1.581, 20.258], [0.928, 5.452, 20.468], [6.99, -0.304, 20.444], [2.951, 3.524, 20.444], [5.793, 4.53, 21.364], [1.976, 0.628, 21.356], [4.899, -0.278, 22.247], [1.031, 3.56, 22.354], [6.796, 1.745, 22.188], [3.006, 5.528, 22.237], [-0.031, 6.492, 23.178], [3.87, 2.64, 23.319], [0.924, 1.474, 24.033], [4.944, 5.607, 24.179], [2.923, -0.412, 24.117], [6.809, 3.587, 24.159]]}}, {"contact_face": "(111)", "contact_strains_percent": [2.5, -1.3], "area_angstrom2": 76.9, "formula": "Ge46Pt43Si49Y21", "electron_barrier_eV": 0.67, "hole_barrier_eV": 0.36, "interface_energy_J_per_m2": 0.07, "rough_electron_barriers_at_the_semiconductors_upper_and_lower_faces_from_the_field_in_its_middle_eV": [0.54, 0.8], "k_mesh": [6, 2, 1], "largest_force_eV_per_angstrom": 0.103, "relaxation_settled": true, "thickest_mixed_layer_angstrom": 2.4, "contact_atoms": 64, "contact_atoms_over_3.6_angstrom_from_the_semiconductors": 29, "structure_from_the_learned_potential": {"lattice_angstrom": [[3.921, 3.921, 0.0], [-11.762, 7.841, 0.0], [-6.074, 3.008, 41.422]], "species": ["Y", "Y", "Y", "Pt", "Pt", "Pt", "Y", "Y", "Y", "Pt", "Pt", "Pt", "Si", "Si", "Si", "Si", "Ge", "Pt", "Pt", "Y", "Ge", "Ge", "Pt", "Pt", "Ge", "Ge", "Ge", "Si", "Si", "Si", "Si", "Si", "Ge", "Ge", "Ge", "Ge", "Ge", "Si", "Si", "Si", "Si", "Si", "Ge", "Ge", "Ge", "Ge", "Ge", "Si", "Si", "Si", "Si", "Si", "Ge", "Ge", "Ge", "Ge", "Ge", "Si", "Si", "Si", "Si", "Si", "Ge", "Ge", "Ge", "Ge", "Ge", "Si", "Si", "Si", "Si", "Si", "Ge", "Ge", "Ge", "Ge", "Ge", "Si", "Si", "Si", "Si", "Si", "Ge", "Ge", "Ge", "Ge", "Ge", "Si", "Si", "Si", "Si", "Si", "Ge", "Ge", "Ge", "Ge", "Ge", "Si", "Si", "Si", "Si", "Si", "Ge", "Ge", "Ge", "Ge", "Ge", "Y", "Pt", "Pt", "Si", "Si", "Si", "Y", "Pt", "Pt", "Pt", "Pt", "Si", "Pt", "Pt", "Si", "Pt", "Y", "Y", "Y", "Pt", "Pt", "Pt", "Y", "Y", "Y", "Pt", "Pt", "Pt", "Pt", "Pt", "Pt", "Pt", "Pt", "Pt", "Y", "Y", "Y", "Pt", "Pt", "Pt", "Y", "Y", "Y", "Pt", "Pt", "Pt", "Pt", "Pt", "Pt", "Pt", "Pt", "Pt"], "cartesian_positions_angstrom": [[-10.875, 7.486, -15.946], [-0.41, 4.802, -15.774], [-5.531, 6.264, -15.941], [-4.841, 9.161, -15.21], [-3.398, 4.356, -14.976], [1.592, 2.667, -14.859], [-7.798, 8.345, -14.77], [-2.456, 7.21, -14.66], [-1.309, 1.718, -14.347], [-7.9, 10.912, -13.315], [-0.071, 6.228, -13.31], [-6.698, 5.878, -13.236], [-4.417, 5.392, -13.111], [-5.665, 10.197, -13.215], [0.468, 3.817, -12.986], [-5.322, 7.833, -13.106], [-10.279, 9.06, -12.739], [-8.288, 7.823, -11.947], [-3.395, 7.354, -11.842], [-2.05, 4.295, -11.705], [3.159, 4.024, -11.158], [-0.893, 7.097, -10.958], [1.073, 5.294, -11.047], [0.138, 2.352, -10.817], [-7.773, 5.679, -10.631], [-7.954, 9.616, -10.274], [-4.107, 5.658, -10.131], [-1.64, 1.998, -9.118], [-5.841, 9.799, -9.152], [-1.982, 5.888, -9.001], [1.733, 2.018, -9.064], [-6.082, 5.906, -8.925], [-9.835, 7.847, -7.707], [-1.876, 3.904, -7.637], [2.031, 3.964, -7.658], [-5.918, 7.91, -7.63], [-2.016, 7.841, -7.58], [0.022, -0.02, -6.242], [-3.968, 7.835, -6.218], [-7.889, 7.859, -6.267], [0.073, 3.941, -6.25], [-3.899, 3.915, -6.267], [0.0, 1.96, -4.852], [-7.841, 5.881, -4.852], [-7.841, 9.802, -4.852], [0.0, 5.881, -4.852], [-3.921, 5.881, -4.852], [-5.881, 9.802, -3.465], [-1.96, 5.881, -3.465], [-5.881, 5.881, -3.465], [1.96, 1.96, -3.465], [-1.96, 1.96, -3.465], [-9.802, 7.841, -2.079], [-5.881, 3.921, -2.079], [-5.881, 7.841, -2.079], [1.96, 3.921, -2.079], [-1.96, 3.921, -2.079], [-3.921, 7.841, -0.693], [0.0, 3.921, -0.693], [-3.921, 3.921, -0.693], [-7.841, 7.841, -0.693], [0.0, 0.0, -0.693], [-7.841, 5.881, 0.693], [0.0, 5.881, 0.693], [-3.921, 5.881, 0.693], [-7.841, 9.802, 0.693], [0.0, 1.96, 0.693], [-1.96, 5.881, 2.079], [1.96, 1.96, 2.079], [-1.96, 1.96, 2.079], [-5.881, 5.881, 2.079], [-5.881, 9.802, 2.079], [-5.881, 3.921, 3.465], [1.96, 3.921, 3.465], [-1.96, 3.921, 3.465], [-5.881, 7.841, 3.465], [-9.802, 7.841, 3.465], [0.0, 3.921, 4.852], [-7.841, 7.841, 4.852], [0.0, 0.0, 4.852], [-3.921, 3.921, 4.852], [-3.921, 7.841, 4.852], [-0.014, 5.885, 6.23], [-7.874, 9.794, 6.246], [0.022, 1.961, 6.243], [-3.908, 5.886, 6.256], [-7.82, 5.873, 6.243], [-5.891, 9.786, 7.584], [-1.965, 1.968, 7.577], [-5.863, 5.849, 7.661], [-1.947, 5.904, 7.663], [1.949, 1.968, 7.698], [-1.959, 3.892, 8.974], [-5.895, 7.85, 8.994], [-9.886, 7.764, 9.019], [1.948, 4.003, 9.035], [-5.813, 3.92, 9.118], [-7.903, 7.756, 10.348], [-0.04, 3.91, 10.388], [-3.935, 7.812, 10.41], [3.869, 3.908, 10.489], [-3.793, 3.908, 10.517], [-8.648, 9.746, 11.656], [0.631, 2.013, 11.801], [-7.756, 5.816, 11.87], [-3.716, 5.935, 11.88], [0.024, 5.773, 11.907], [-6.4, 8.203, 12.88], [-7.708, 11.615, 13.105], [-1.822, 6.741, 13.311], [-5.57, 5.26, 13.302], [-9.324, 7.052, 13.44], [1.463, 4.243, 13.492], [-1.818, 3.568, 13.448], [-5.356, 6.816, 15.172], [0.638, 2.843, 15.335], [-8.074, 7.714, 15.35], [-0.195, 5.406, 15.295], [-10.611, 8.228, 15.376], [-4.261, 4.202, 15.288], [-6.084, 9.608, 15.393], [-2.731, 5.958, 15.341], [-1.352, 0.97, 15.433], [-7.264, 4.859, 16.016], [-8.565, 10.1, 16.903], [-2.021, 3.456, 16.925], [-1.613, 6.669, 17.365], [-6.385, 7.863, 17.508], [0.385, 1.201, 17.531], [-4.398, 5.768, 17.993], [0.939, 4.406, 17.978], [-9.309, 6.913, 18.117], [1.63, 1.84, 19.804], [-4.928, 8.348, 19.786], [-3.662, 3.039, 19.456], [3.617, 3.755, 19.706], [-6.856, 6.37, 19.807], [-1.733, 5.045, 19.584], [-1.013, 2.443, 19.606], [-7.547, 8.974, 19.643], [-2.329, 7.676, 19.776], [0.97, 4.399, 21.248], [-9.439, 7.038, 21.423], [-4.3, 5.681, 21.361], [-8.474, 10.069, 21.891], [-7.359, 4.832, 22.009], [-2.271, 3.536, 21.785], [0.059, 1.395, 22.287], [-6.421, 7.927, 22.397], [-1.267, 6.565, 22.264], [-7.052, 10.623, 24.116], [-5.832, 5.226, 24.177], [-0.577, 3.981, 23.873], [-8.95, 8.582, 24.073], [-3.917, 7.22, 24.219], [-2.536, 2.016, 24.015], [2.058, 3.338, 23.974], [-8.431, 5.918, 24.281], [-3.206, 4.64, 24.13]]}, "structure_relaxed_in_r2scan": {"lattice_angstrom": [[3.921, 3.921, 0.0], [-11.762, 7.841, 0.0], [-6.106, 2.971, 41.381]], "species": ["Y", "Y", "Y", "Pt", "Pt", "Pt", "Y", "Y", "Y", "Pt", "Pt", "Pt", "Si", "Si", "Si", "Si", "Ge", "Pt", "Pt", "Y", "Ge", "Ge", "Pt", "Pt", "Ge", "Ge", "Ge", "Si", "Si", "Si", "Si", "Si", "Ge", "Ge", "Ge", "Ge", "Ge", "Si", "Si", "Si", "Si", "Si", "Ge", "Ge", "Ge", "Ge", "Ge", "Si", "Si", "Si", "Si", "Si", "Ge", "Ge", "Ge", "Ge", "Ge", "Si", "Si", "Si", "Si", "Si", "Ge", "Ge", "Ge", "Ge", "Ge", "Si", "Si", "Si", "Si", "Si", "Ge", "Ge", "Ge", "Ge", "Ge", "Si", "Si", "Si", "Si", "Si", "Ge", "Ge", "Ge", "Ge", "Ge", "Si", "Si", "Si", "Si", "Si", "Ge", "Ge", "Ge", "Ge", "Ge", "Si", "Si", "Si", "Si", "Si", "Ge", "Ge", "Ge", "Ge", "Ge", "Y", "Pt", "Pt", "Si", "Si", "Si", "Y", "Pt", "Pt", "Pt", "Pt", "Si", "Pt", "Pt", "Si", "Pt", "Y", "Y", "Y", "Pt", "Pt", "Pt", "Y", "Y", "Y", "Pt", "Pt", "Pt", "Pt", "Pt", "Pt", "Pt", "Pt", "Pt", "Y", "Y", "Y", "Pt", "Pt", "Pt", "Y", "Y", "Y", "Pt", "Pt", "Pt", "Pt", "Pt", "Pt", "Pt", "Pt", "Pt"], "cartesian_positions_angstrom": [[-10.885, 7.594, -15.878], [-0.353, 4.854, -15.758], [-5.552, 6.26, -15.938], [-4.822, 9.148, -15.214], [-3.374, 4.308, -15.093], [1.596, 2.695, -14.861], [-7.776, 8.327, -14.749], [-2.504, 7.189, -14.728], [-1.383, 1.802, -14.193], [-7.874, 10.852, -13.287], [-0.198, 6.478, -13.136], [-6.659, 5.844, -13.161], [-4.405, 5.153, -13.17], [-5.652, 10.12, -13.194], [0.43, 3.865, -13.009], [-5.258, 7.796, -13.116], [-10.243, 9.063, -12.778], [-8.304, 7.74, -11.924], [-3.353, 7.212, -11.886], [-1.967, 4.355, -11.549], [3.234, 3.984, -11.134], [-0.739, 7.007, -10.7], [1.163, 5.255, -11.102], [0.17, 2.314, -10.795], [-7.771, 5.589, -10.624], [-7.934, 9.542, -10.273], [-4.118, 5.616, -10.102], [-1.624, 2.04, -9.129], [-5.83, 9.778, -9.144], [-2.049, 5.928, -8.896], [1.765, 2.009, -9.066], [-6.095, 5.906, -8.923], [-9.83, 7.845, -7.708], [-1.888, 3.905, -7.62], [2.017, 3.982, -7.68], [-5.925, 7.902, -7.625], [-2.033, 7.886, -7.533], [0.017, -0.023, -6.248], [-3.988, 7.84, -6.199], [-7.89, 7.86, -6.258], [0.069, 3.938, -6.242], [-3.904, 3.917, -6.252], [0.0, 1.96, -4.852], [-7.841, 5.881, -4.852], [-7.841, 9.802, -4.852], [0.0, 5.881, -4.852], [-3.921, 5.881, -4.852], [-5.881, 9.802, -3.465], [-1.96, 5.881, -3.465], [-5.881, 5.881, -3.465], [1.96, 1.96, -3.465], [-1.96, 1.96, -3.465], [-9.802, 7.841, -2.079], [-5.881, 3.921, -2.079], [-5.881, 7.841, -2.079], [1.96, 3.921, -2.079], [-1.96, 3.921, -2.079], [-3.921, 7.841, -0.693], [0.0, 3.921, -0.693], [-3.921, 3.921, -0.693], [-7.841, 7.841, -0.693], [0.0, 0.0, -0.693], [-7.841, 5.881, 0.693], [0.0, 5.881, 0.693], [-3.921, 5.881, 0.693], [-7.841, 9.802, 0.693], [0.0, 1.96, 0.693], [-1.96, 5.881, 2.079], [1.96, 1.96, 2.079], [-1.96, 1.96, 2.079], [-5.881, 5.881, 2.079], [-5.881, 9.802, 2.079], [-5.881, 3.921, 3.465], [1.96, 3.921, 3.465], [-1.96, 3.921, 3.465], [-5.881, 7.841, 3.465], [-9.802, 7.841, 3.465], [0.0, 3.921, 4.852], [-7.841, 7.841, 4.852], [0.0, 0.0, 4.852], [-3.921, 3.921, 4.852], [-3.921, 7.841, 4.852], [-0.02, 5.887, 6.232], [-7.88, 9.802, 6.242], [0.011, 1.964, 6.248], [-3.91, 5.885, 6.253], [-7.831, 5.878, 6.242], [-5.902, 9.809, 7.582], [-1.977, 1.973, 7.589], [-5.868, 5.86, 7.648], [-1.953, 5.905, 7.663], [1.947, 1.992, 7.692], [-1.979, 3.899, 8.986], [-5.888, 7.866, 8.965], [-9.88, 7.809, 9.017], [1.951, 4.011, 9.061], [-5.84, 3.932, 9.111], [-7.876, 7.796, 10.31], [-0.054, 3.91, 10.412], [-3.966, 7.817, 10.408], [3.892, 3.91, 10.487], [-3.827, 3.941, 10.508], [-8.526, 9.751, 11.665], [0.786, 2.109, 11.88], [-7.788, 5.855, 11.837], [-3.81, 5.95, 11.923], [-0.027, 5.796, 11.915], [-6.38, 8.176, 12.896], [-7.641, 11.726, 13.021], [-1.894, 6.748, 13.308], [-5.688, 5.248, 13.307], [-9.313, 7.006, 13.458], [1.453, 4.226, 13.406], [-1.871, 3.512, 13.399], [-5.292, 6.785, 15.209], [0.599, 2.807, 15.262], [-8.053, 7.693, 15.34], [-0.205, 5.388, 15.138], [-10.621, 8.173, 15.338], [-4.283, 4.193, 15.255], [-6.03, 9.576, 15.418], [-2.78, 5.978, 15.344], [-1.38, 0.905, 15.383], [-7.245, 4.89, 16.255], [-8.583, 10.054, 16.874], [-2.033, 3.425, 16.868], [-1.513, 6.556, 17.296], [-6.39, 7.831, 17.502], [0.345, 1.186, 17.452], [-4.328, 5.766, 18.031], [0.947, 4.376, 17.915], [-9.341, 6.91, 18.115], [1.675, 1.864, 19.67], [-4.901, 8.261, 19.735], [-3.621, 2.998, 19.418], [3.699, 3.752, 19.665], [-6.892, 6.336, 19.78], [-1.707, 5.029, 19.562], [-0.978, 2.426, 19.579], [-7.506, 8.961, 19.623], [-2.277, 7.67, 19.671], [1.005, 4.399, 21.195], [-9.42, 7.031, 21.376], [-4.321, 5.652, 21.364], [-8.529, 10.066, 21.825], [-7.34, 4.723, 21.947], [-2.27, 3.514, 21.754], [0.084, 1.396, 22.251], [-6.413, 7.922, 22.372], [-1.264, 6.528, 22.251], [-7.051, 10.642, 24.011], [-5.812, 5.286, 24.084], [-0.578, 3.968, 23.84], [-8.925, 8.572, 24.004], [-3.868, 7.242, 24.24], [-2.554, 2.005, 24.002], [2.046, 3.322, 23.93], [-8.421, 5.907, 24.163], [-3.2, 4.644, 24.099]]}}], "notes_on_the_results": {"notes": ["in all of its cells the two crystals have mixed, so the interface isn't abrupt: the barrier there is that of the mixed layer found, and not of the contact's own crystal and face, and the interface energy includes the heat of that reaction, as far as this thin cell and short search let it go", "the search could add or remove atoms at the chemical potentials given, as if from a reservoir, and the interface energy includes what that gained; had the two crystals been their only source, with pure elements left over, the same cells would give 0.26 J/m², or less if those elements reacted in turn"]}, "run_times": ["structure search with the learned potential PET-MAD, 2 runs (126 to 159 atoms): 722 to 776 s each on 16 vCPUs (AMD EPYC).", "r²SCAN relaxation in our DFT code, 2 runs (126 to 159 atoms): 80 to 599 s each on 16 vCPUs (AMD EPYC).", "r²SCAN single point in our DFT code (126 atoms): 503 s on 16 vCPUs (AMD EPYC).", "r²SCAN single point in our DFT code (159 atoms): 418 s on 16 vCPUs (Intel Xeon)."]}